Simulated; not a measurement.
{"formula": "Ca5In4Sb5", "space_group": "P4nc", "property": "Mössbauer parameters", "of": {"nucleus": "121Sb"}, "method": {"name": "r²SCAN+rVV10", "program": "dft", "known_error": "In our tests its isomer shifts missed 16 measured ones by 0.5 mm/s on average, and its quadrupole couplings missed 83 measured ones of various elements, three of them Sb's, by 10% in the median."}, "notes": ["The parameters are for atoms at rest. Velocities are for the γ ray of 37.13 keV. The coupling is eQVzz, for the ground level's tabulated quadrupole moment Q of −543 mb (Stone, IAEA, INDC(NDS)-0833, 2021). A site's number counts its element's sites in the structure's order.", "The isomer shift is against InSb, from the density at the nucleus by a straight line that is fitted to the measured shifts of 16 sites. In our tests that line put InSb itself at +0.47 mm/s, and not at zero. How well it ranks similar crystals hasn't been tested.", "Spin–orbit coupling is left out, which can move the gradients at and beside In and Sb. In our tests it moved some heavy elements' by next to nothing, and Bi's in Bi₂Se₃ by over half."], "structure": {"cell": {"a": 9.78, "c": 8.503}, "sites": [["Ca", "2a", 0, 0, 0], ["Ca", "8c", 0.0992, 0.3032, 0.324], ["In", "8c", 0.0774, 0.8063, 0.6694], ["Sb", "2a", 0, 0, 0.3615], ["Sb", "8c", 0.0904, 0.6869, -0.0056]], "relaxed_in": "r²SCAN+rVV10", "starting_structure": "a guess, made by putting other elements into a known structure and scaling its cell"}, "values": {"sites": {"Sb1": {"isomer_shift_mm_per_s": 0.54, "quadrupole_coupling_mm_per_s": -7.48, "Vzz_1e21_V_per_m2": 17.1, "asymmetry": 0, "Vzz_axis": "along c (towards a neighbouring Ca)"}, "Sb2": {"isomer_shift_mm_per_s": 0.33, "quadrupole_coupling_mm_per_s": -8.84, "Vzz_1e21_V_per_m2": 20.2, "asymmetry": 0.65, "Vzz_axis": "at 20° to its shortest bond (to In)"}}, "mean_isomer_shift_mm_per_s": 0.37}, "ground_state": {"method": "r²SCAN+rVV10", "program": "dft", "energy_above_hull_meV_per_atom": 88, "magnetic_order": "none"}, "notes_on_the_results": {"notes": ["By Löwdin's projections, Sb1's valence shell holds 1.57 s and 3.90 p electrons, of which the p orbital along the axis of Vzz holds 1.17 electrons, and the two across it 1.37 each on average; Sb2's valence shell holds 1.56 s and 3.85 p electrons, of which the p orbital along the axis of Vzz holds 1.08 electrons, and the two across it 1.39 each on average. These counts move charge from anions to cations, so they compare only between sites with like neighbours, and to about 0.03 electron. In our tests such counts followed large changes of a gradient, but not always those of about 10%. In a few test crystals an s electron was worth about −19 mm/s of shift, and a p electron +1.", "The remaining notes are on the crystal's structure and ground state.", "The ground state's Fermi level lies about 0.2 eV below a gap of about 0.5 eV, with 2 holes between them for every 28 atoms."]}, "run_times": {"this_property": ["r²SCAN+rVV10 single point with electric field gradients, 2 runs (28 atoms): 26 s (128 k-points) and 43 s (72 k-points) on 16 vCPUs.", "r²SCAN+rVV10 single point (28 atoms, 108 k-points): 1.8 min on 16 vCPUs (Intel Xeon).", "Together these used 48 vCPU-minutes."]}}